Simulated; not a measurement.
{"formula": "CaSc2ZrO6", "space_group": "R3", "property": "Pockels effect", "method": {"name": "r²SCAN perturbation theory for χ⁽²⁾, the Raman tensors, the Born charges and the vibrations at Γ, in a clamped cell at 0 K and at low optical frequency", "program": "The DFT code, with our own scripts for combining those by Veithen, Gonze and Ghosez's formula", "known_error": "In our tests on ten bulk crystals with gaps over 1.5 eV in r²SCAN, a main entry was typically 16% from the measured one and 0.6 to 1.3 times it, but three or four times off against films of AlN and GaN, and other entries were rougher."}, "notes": ["r is in Voigt's notation, with x along a and z along c. Symmetry gives the entries that aren't listed, and all change sign in the inverted crystal.", "Each largest value is over all polarisations of the light and directions of the field. The field's sense, which isn't given, is the one that makes r positive, and its parts' signs follow that.", "A field E changes the refractive index n by −n³rE/2.", "The remaining notes are on the crystal's structure and ground state.", "The gap in r²SCAN is typically 20 to 30% too narrow, by our tests."], "values": {"largest_r_pm_per_V": 3.05, "largest_n3r_pm_per_V": 26.3, "largest_n3r_over_the_permittivity_along_the_field_pm_per_V": 1.51, "of_the_largest_r": {"light_polarised": "at θ = 65° from z and φ = −3° from x", "field": "at θ = 88° from z and φ = 165° from x", "electrons_part_pm_per_V": 0.59, "ions_part_pm_per_V": 2.45, "clamped_permittivity_along_the_field": 17.4, "vibrations_that_give_most": [{"frequency_cm-1": 307, "part_pm_per_V": 1.27, "kinetic_energy": "55% on O and 37% on Sc"}, {"frequency_cm-1": 283, "part_pm_per_V": 0.29, "kinetic_energy": "39% on O, 32% on Sc and 26% on Ca"}]}, "r_pm_per_V": {"r33": 2.27, "r11": -2.27, "r51": -1.36, "r22": -0.81, "r13": -0.36, "r41": -0.29}, "electrons_parts_pm_per_V": {"r33": 0.52, "r11": -0.49, "r51": -0.24, "r22": -0.14, "r13": -0.22, "r41": 0.0}, "ions_parts_pm_per_V": {"r33": 1.75, "r11": -1.77, "r51": -1.13, "r22": -0.67, "r13": -0.14, "r41": -0.29}, "refractive_indices_for_light_polarised": {"across c": 2.064, "along c": 1.997}}, "structure": {"cell": {"a": 5.476, "c": 14.448}, "sites": [["Ca", "3a", 0, 0, 0], ["Sc", "3a", 0, 0, 0.2203], ["Sc", "3a", 0, 0, 0.7224], ["Zr", "3a", 0, 0, 0.5124], ["O", "9b", 0.0236, 0.3503, 0.7896], ["O", "9b", 0.0767, 0.7132, 0.2839]], "relaxed_in": "r²SCAN", "starting_structure": "a calculated one from the Alexandria database"}, "ground_state": {"method": "r²SCAN", "program": "dft", "energy_above_hull_meV_per_atom": 41, "magnetic_order": "none"}, "notes_on_the_results": {"notes": ["The electrons' response keeps r²SCAN's own gap, which is about 4.9 eV on its k-mesh, though a mesh can miss the band edges. The cell is clamped, as above its acoustic resonances, so the part that a piezoelectric strain adds is left out.", "The product n³r is largest for about the same light and field as r.", "The ratio of n³r to the clamped permittivity along the field is largest for about the same light and field as r."]}, "run_times": {"this_property": ["r²SCAN DFPT Raman tensors and χ⁽²⁾ with their ground state (10 atoms, 3×3×3 k-mesh, 4×4×4 k-mesh for the density and further k-points of its own for the field's response): 37 s on 16 vCPUs (Intel Xeon).", "r²SCAN DFPT Γ-point phonons, permittivity and Born charges with their ground state (10 atoms, 98 k-points, further k-points of its own for the field's response): 40 s on 16 vCPUs (Intel Xeon).", "Together these used 21 vCPU-minutes."]}}